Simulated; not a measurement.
{"formula": "La4Cu3Sb8", "space_group": "I-42m", "property": "electric field gradients and quadrupole couplings", "method": {"name": "r²SCAN+rVV10", "program": "dft", "known_error": "In our tests on 74 crystals, 83 quadrupole couplings of various elements lay typically 10% from the measured ones, and within 25% four times in five, though small ones can be far off."}, "notes": ["The gradients are for atoms at rest. Vzz is the tensor's principal value of largest size. A coupling is the size of eQVzz/h, for the isotope's tabulated quadrupole moment Q (Stone, IAEA, INDC(NDS)-0833, 2021). A site's number counts its element's sites in the structure's order.", "Spin–orbit coupling is left out, which can move the gradients at and beside Sb. In our tests it moved some heavy elements' by next to nothing, and Bi's in Bi₂Se₃ by over half."], "caution": "Some of these results are doubtful; see the notes after them.", "values": {"sites": {"La": {"Vzz_1e21_V_per_m2": -1.77, "asymmetry": 1.0, "isotope": "139La", "quadrupole_coupling_size_MHz": 8.8, "highest_NQR_line_MHz": 1.69}, "Cu1": {"Vzz_1e21_V_per_m2": -1.79, "asymmetry": 0.0, "Vzz_axis": "along c", "isotope": "63Cu", "quadrupole_coupling_size_MHz": 9.55, "highest_NQR_line_MHz": 4.77}, "Cu2": {"Vzz_1e21_V_per_m2": -0.95, "asymmetry": 0.8, "Vzz_axis": "at right angles to c", "isotope": "63Cu", "quadrupole_coupling_size_MHz": 5.05, "highest_NQR_line_MHz": 2.78}, "Sb1": {"Vzz_1e21_V_per_m2": -40.7, "asymmetry": 0.0, "isotope": "121Sb", "quadrupole_coupling_size_MHz": 534, "highest_NQR_line_MHz": 160}, "Sb2": {"Vzz_1e21_V_per_m2": -41.2, "asymmetry": 0.03, "isotope": "121Sb", "quadrupole_coupling_size_MHz": 541, "highest_NQR_line_MHz": 162}, "Sb3": {"Vzz_1e21_V_per_m2": 10.3, "asymmetry": 0.48, "isotope": "121Sb", "quadrupole_coupling_size_MHz": 135, "highest_NQR_line_MHz": 38.9}}}, "structure": {"cell": {"a": 6.253, "c": 20.037}, "sites": [["La", "8i", 0.2491, 0.2491, 0.1205], ["Cu", "2a", 0, 0, 0], ["Cu", "4c", 0, 0.5, 0], ["Sb", "4d", 0, 0.5, 0.25], ["Sb", "4e", 0, 0, 0.2499], ["Sb", "8i", 0.2469, 0.2469, 0.4318]], "relaxed_in": "r²SCAN+rVV10", "starting_structure": "a calculated one from the Materials Project"}, "ground_state": {"method": "r²SCAN+rVV10", "program": "dft", "energy_above_hull_meV_per_atom": 0, "magnetic_order": "none"}, "notes_on_the_results": {"notes": ["By Löwdin's projections, Cu1's d orbitals hold 9.75 electrons, and dxy + dx²−y² − (dxz + dyz)/2 − dz² is −0.01, with z along the axis of Vzz; Cu2's d orbitals hold 9.74 electrons, and dxy + dx²−y² − (dxz + dyz)/2 − dz² is +0.01, with z along the axis of Vzz. These counts move charge from anions to cations, so they compare only between sites with like neighbours, and to about 0.03 electron. A positive imbalance makes Vzz more positive, but uneven p orbitals, which aren't counted, often outweigh it.", "At La, Sb1, Sb2 and Sb3, a coarser mesh of k-points may change the gradient by up to a quarter, or by 0.04 × 10²¹ V/m² where it is small.", "Where the asymmetry is near 1, Vzz's sign and axis say little."]}, "run_times": {"this_property": ["r²SCAN+rVV10 single point with electric field gradients, 2 runs (15 atoms): 21 s (243 k-points) and 38 s (512 k-points) on 16 vCPUs (AMD EPYC).", "r²SCAN+rVV10 single point (15 atoms, 243 k-points): 37 s on 16 vCPUs (AMD EPYC).", "Together these used 26 vCPU-minutes."]}}